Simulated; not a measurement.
{"formula": "La2Pd5Sn", "space_group": "I4mm", "property": "Bader charges", "method": {"name": "r²SCAN, with Bader's analysis of the density", "program": "our DFT code", "known_error": "In our tests on over 100 crystals, our DFT code's and VASP's mean charges of an element differed by 0.01 e in the median, and by about 0.3 e at most, in perchlorates, where our DFT code's match a calculation with all the electrons."}, "notes": ["Sites are numbered by element in the order of the structure's list, and are given only where an element's atoms differ by 0.05 e or more.", "A Bader charge is not an oxidation state: in a salt it's usually smaller, and in an alloy it also counts how the atoms share the space.", "Our own script averages the atoms' charges, and gives any maximum of the density on a bond between two like atoms of a non-metal or metalloid to those atoms.", "Electrons between the atoms, as in an electride, count as an atom's unless the density has a maximum there.", "The values leave out spin–orbit coupling."], "values": {"mean_charges_e": {"La": 1.59, "Pd": -0.65, "Sn": 0.07}, "charges_of_unlike_sites_e": {"Pd1": -0.59, "Pd2": -0.67}, "mean_basin_volumes_Å3": {"La": 20.6, "Pd": 20.9, "Sn": 23.2}}, "structure": {"cell": {"a": 6.331, "c": 8.419}, "sites": [["La", "4b", 0, 0.5, 0], ["Pd", "2a", 0, 0, 0.0096], ["Pd", "8c", 0.2138, 0.2138, 0.2616], ["Sn", "2a", 0, 0, 0.6833]], "relaxed_in": "r²SCAN", "starting_structure": "a calculated one from the Alexandria database"}, "ground_state": {"method": "r²SCAN", "program": "our DFT code", "energy_above_hull_meV_per_atom": 89, "magnetic_order": "none"}, "run_times": {"this_property": ["Our DFT code, r²SCAN single point with Bader charges (8 atoms, 8×8×8 k-mesh): 28 s on 4 vCPUs (AMD EPYC)."]}}